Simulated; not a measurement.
{"formula": "LaMnSb2", "space_group": "P4/nmm", "property": "relaxed structure and formation energy", "method": {"name": "r²SCAN+rVV10", "program": "dft"}, "notes": ["A learned potential took the relaxation's first steps, and DFT finished it. No distortion of lower symmetry was looked for, except any that an order of spins or orbitals brings, so the crystal may be unstable against one.", "The values with spin–orbit coupling rest on a further run, with no atom moved and the spins started along c. All the others leave it out.", "The hull is built from a list of measured and predicted phases of these elements, in the same method. Most of those were relaxed by a learned potential and then loosely by DFT, which in a few left the potential's cell as it was.", "In our tests the cohesive energies of 22 transition metals missed by 0.4 eV per atom on average, and a compound carries its elements' errors in proportion.", "The states at the Fermi level are averaged over about 0.1 eV.", "A label such as Sb1 counts that element's sites, in the structure's order.", "Our list of phases has no other structure of this formula, so none was compared.", "r²SCAN+rVV10 can give a metal moments that are too large, or that the real one lacks, and can choose the wrong order."], "caution": "Some of these results are doubtful; see the notes after them.", "values": {"formation_energy_eV_per_atom": -0.864, "energy_above_hull_meV_per_atom": 16, "cohesive_energy_eV_per_atom": 4.18, "band_gap_eV": 0.0, "states_at_fermi_level_per_eV_per_atom": 0.24, "unenhanced_sommerfeld_coefficient_mJ_per_K2_per_mol_of_atoms": 0.56, "density_g_per_cm3": 6.89, "volume_Å3_per_atom": 26.37, "magnetic_order": "antiferromagnetic", "kind_of_order_is_decided_in_this_method": false, "net_moment_μB_per_formula_unit": 0.0, "formation_energy_with_spin_orbit_eV_per_atom": -0.865, "band_gap_with_spin_orbit_eV": 0.0, "states_at_fermi_level_with_spin_orbit_per_eV_per_atom": 0.24, "dimensions_of_bonding": 3, "is_polar": false, "nearest_neighbours_Å": {"Mn–Sb": 2.82, "Sb–Sb": 3.08, "La–Sb": 3.31}, "neighbours": {"La": "8 Sb (4 at 3.31 and 4 at 3.35 Å) and 4 Mn at 3.72 Å", "Mn": "4 Sb at 2.82 Å, 4 Mn at 3.08 Å and 4 La at 3.72 Å", "Sb1": "4 Sb at 3.08 Å and 4 La at 3.35 Å", "Sb2": "4 Mn at 2.82 Å and 4 La at 3.31 Å"}, "lowest_mixture_of_other_formulas": [{"formula": "LaSb", "space_group": "Fm-3m", "share_of_atoms": 0.5, "formation_energy_eV_per_atom": -1.52, "structure_is_from": "the Materials Project"}, {"formula": "MnSb", "space_group": "P6_3/mmc", "share_of_atoms": 0.5, "formation_energy_eV_per_atom": -0.24, "structure_is_from": "the Materials Project"}], "energy_above_that_mixture_meV_per_atom": 16}, "structure": {"origin_choice": 2, "cell": {"a": 4.352, "c": 11.139}, "sites": [["La", "2c", 0.25, 0.25, 0.2713], ["Mn", "2a", 0.75, 0.25, 0], ["Sb", "2b", 0.75, 0.25, 0.5], ["Sb", "2c", 0.25, 0.25, 0.8393]], "relaxed_in": "r²SCAN+rVV10", "before_relaxation": {"source": "a calculated one from the Open Quantum Materials Database", "space_group": "P4/nmm", "origin_choice": 2, "cell": {"a": 4.378, "c": 10.849}, "sites": [["La", "2c", 0.25, 0.25, 0.2643], ["Mn", "2a", 0.75, 0.25, 0], ["Sb", "2b", 0.75, 0.25, 0.5], ["Sb", "2c", 0.25, 0.25, 0.8433]]}}, "notes_on_the_results": {"notes": ["The formation energy is relative to double hcp La, antiferromagnetic δ-Mn (lower in r²SCAN+rVV10 than its usual form) and rhombohedral Sb.", "The relaxed crystal is itself among the listed phases, one built by analogy with a form of LaNiSb₂.", "The magnetic order is undecided, since the lowest states are too close to rank with confidence.", "Its electrons could fill whole bands, but these overlap the next by at least 0.74 eV."], "on_the_method": {"known_error": "On compounds with a large volume per atom in our tests, it missed measured formation enthalpies by 0.06 eV per atom and volumes by 1.7% on average. Its competing phases and elements may have used any of our builds. Put on one zero, their energies agreed within 0.13 meV per atom in nine of ten, but about one magnetic run in fifty ended in another state."}}, "run_times": {"relaxation_and_ground_state": ["The learned potential PET-OMat, first guess at the structure, which DFT may not use (8 atoms): 10 s on 4 vCPUs (AMD EPYC).", "r²SCAN+rVV10 single point, 4 runs (8 atoms, spin-polarised): from 12 s (64 k-points) to 14 s (144 k-points, light settings) on 4 vCPUs (AMD EPYC), summing to 51 s.", "r²SCAN+rVV10 single point, 14 runs (spin-polarised): from 8 s (16 atoms, 72 k-points, light settings) to 70 s (32 atoms, 128 k-points) on 16 vCPUs, summing to 5.6 min.", "r²SCAN+rVV10 relaxation, 7 runs (spin-polarised): from 14 s (8 atoms, 196 k-points, 6 steps) to 96 s (32 atoms, 128 k-points, 5 steps) on 16 vCPUs (AMD EPYC), summing to 5.3 min.", "r²SCAN+rVV10 single point with band energies (16 atoms, 256 k-points, bands at 75 k-points, spin-polarised): 48 s on 16 vCPUs (AMD EPYC).", "r²SCAN+rVV10 single point with density of states (16 atoms, 50 k-points, 400-point k-mesh for the density of states, spin-polarised): 24 s on 16 vCPUs (AMD EPYC).", "r²SCAN+rVV10+SOC single point with density of states (16 atoms, 50 k-points, 400-point k-mesh for the density of states): 75 s on 16 vCPUs (AMD EPYC).", "Together these used 3.6 vCPU-hours."]}}